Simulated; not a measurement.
{"formula": "Sn2(SO4)F2·H2O", "space_group": "P2_1/c", "property": "band gap", "method": {"name": "HSE06, without phonons or spin–orbit coupling, but for the values that name the coupling", "program": "dft", "known_error": "In our tests on crystals other than halides to which it gave 4 to 6 eV, HSE06 missed 14 measured band gaps by 0.4 eV on average, nearly always too narrow, and 28 edges of absorption by as much, either way."}, "notes": ["HSE06's band edges were sought on its k-mesh, at points where the ground state's bands lie at or near their edges, and where its own levels pointed to a narrower gap. So a place that symmetry doesn't fix is usually taken from those bands, and is only rough.", "The change that spin–orbit coupling makes to the gap is from HSE06 made self-consistent with it.", "Coordinates of k are in the reciprocal axes of the conventional cell."], "structure": {"cell": {"a": 6.911, "b": 12.603, "c": 7.169, "beta": 90.5}, "sites": [["Sn", "4e", 0.1708, 0.1801, 0.1609], ["Sn", "4e", 0.2603, 0.0166, 0.6735], ["H", "4e", 0.4415, 0.6803, 0.452], ["H", "4e", 0.446, 0.732, 0.2512], ["S", "4e", 0.2582, 0.5857, 0.7312], ["O", "4e", 0.081, 0.5906, 0.8421], ["O", "4e", 0.2485, 0.0024, 0.0933], ["O", "4e", 0.2924, 0.6863, 0.6309], ["O", "4e", 0.4222, 0.566, 0.8652], ["O", "4e", 0.4864, 0.1806, 0.1671], ["F", "4e", 0.2418, 0.1333, 0.4589], ["F", "4e", 0.2697, 0.1627, 0.8374]], "relaxed_in": "r²SCAN+rVV10", "starting_structure": "a calculated one from the Materials Project"}, "values": {"band_gap_eV": 4.82, "gap_type": "indirect", "valence_top_at": "zone-boundary point k = (0.5, 0, 0)", "conduction_bottom_at": "near k = (0.34, 0, −0.47)", "least_direct_gap_eV": 4.97, "least_direct_gap_at": "near k = (0.37, 0, −0.35)", "band_gap_with_spin_orbit_eV": 4.78, "least_direct_gap_with_spin_orbit_eV": 4.93}, "ground_state": {"method": "r²SCAN+rVV10", "program": "dft", "energy_above_hull_meV_per_atom": 81, "band_gap_eV": 4.11, "band_gap_with_spin_orbit_eV": 4.07, "magnetic_order": "none"}, "run_times": {"this_property": ["HSE06 single point with band energies, 2 runs (48 atoms, 8 k-points): 23 s (bands at 3 k-points) and 48 s (bands at 7 k-points) on 16 vCPUs (AMD EPYC).", "HSE06+SOC single point with band energies (48 atoms, 8 k-points, bands at 3 k-points): 2.0 min on 32 vCPUs (AMD EPYC).", "Together these used 83 vCPU-minutes."]}}